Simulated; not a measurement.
{"formula": "Ca2NiRhGa", "space_group": "Imm2", "property": "relaxed structure and formation energy", "method": {"name": "r²SCAN", "program": "dft", "known_error": "On alloys and other crystals with few anions or none in our tests, it missed measured formation enthalpies by 0.05 eV per atom and volumes by 1.5% on average. Its competing phases and elements may have used one too. Put on one zero, their energies agreed within 0.13 meV per atom in nine of ten, but about one magnetic run in fifty ended in another state."}, "notes": ["A learned potential took the relaxation's first steps, and DFT finished it. No distortion of lower symmetry was looked for, except any that an order of spins or orbitals brings, so the crystal may be unstable against one.", "The hull is built from a list of measured and predicted phases of these elements, in the same method. Most of those were relaxed by a learned potential and then loosely by DFT, which in a few left the potential's cell as it was.", "In our tests the cohesive energies of 22 transition metals missed by 0.4 eV per atom on average, and a compound carries its elements' errors in proportion.", "The states at the Fermi level are averaged over about 0.1 eV.", "The formation energy is relative to fcc Ca, ferromagnetic fcc Ni, fcc Rh and α-Ga.", "Our list of phases has no other structure of this formula, so none was compared."], "values": {"formation_energy_eV_per_atom": -0.5, "energy_above_hull_meV_per_atom": 3, "cohesive_energy_eV_per_atom": 3.92, "band_gap_eV": 0.0, "states_at_fermi_level_per_eV_per_atom": 0.5, "unenhanced_sommerfeld_coefficient_mJ_per_K2_per_mol_of_atoms": 1.17, "density_g_per_cm3": 5.25, "volume_Å3_per_atom": 19.72, "magnetic_order": "none", "dimensions_of_bonding": 3, "is_polar": true, "nearest_neighbours_Å": {"Ni–Ga": 2.44, "Rh–Ga": 2.49, "Ca–Rh": 2.98}, "neighbours": {"Ca": "3 Rh (2 at 2.98 and 1 at 3.03 Å), 3 Ni (2 at 3.00 and 1 at 3.01 Å), 4 Ga (1 at 3.25, 1 at 3.29 and 2 at 3.35 Å) and 5 Ca (1 at 3.50 and 4 at 3.54 Å)", "Ni": "2 Ga at 2.44 Å (112° apart), 2 Rh at 2.70 and 2.83 Å and 6 Ca (4 at 3.00 and 2 at 3.01 Å)", "Rh": "2 Ga at 2.49 Å, 2 Ni at 2.70 and 2.83 Å and 6 Ca (4 at 2.98 and 2 at 3.03 Å)", "Ga": "2 Ni at 2.44 Å, 2 Rh at 2.49 Å and 8 Ca (2 at 3.25, 2 at 3.29 and 4 at 3.35 Å) [icosahedron]"}, "lowest_mixture_of_other_formulas": [{"formula": "Ca3Rh2Ga2", "space_group": "Pbcm", "share_of_atoms": 0.7, "formation_energy_eV_per_atom": -0.666, "structure_is_from": "Alexandria"}, {"formula": "CaNi2", "space_group": "Fd-3m", "share_of_atoms": 0.3, "formation_energy_eV_per_atom": -0.121, "structure_is_from": "the Materials Project"}], "energy_above_that_mixture_meV_per_atom": 3}, "structure": {"cell": {"a": 4.039, "b": 8.84, "c": 5.524}, "sites": [["Ca", "4d", 0, 0.3021, 0], ["Ni", "2a", 0, 0, 0.2524], ["Rh", "2a", 0, 0, 0.7404], ["Ga", "2b", 0, 0.5, 0.5045]], "relaxed_in": "r²SCAN", "before_relaxation": {"source": "a calculated one from the Open Quantum Materials Database", "space_group": "Imm2", "cell": {"a": 4.092, "b": 8.892, "c": 5.581}, "sites": [["Ca", "4d", 0, 0.3024, 0], ["Ni", "2a", 0, 0, 0.2548], ["Rh", "2a", 0, 0, 0.7412], ["Ga", "2b", 0, 0.5, 0.5049]]}}, "notes_on_the_results": {"notes": ["The relaxed crystal is itself among the listed phases, one from OQMD.", "No lower state came from starting with parallel or opposed spins."]}, "run_times": {"relaxation_and_ground_state": ["The learned potential PET-OMat, first guess at the structure, which DFT may not use (5 atoms): 8 s on 4 vCPUs (Intel Xeon).", "r²SCAN single point, 10 runs: from 10 s (5 atoms, 320 k-points, light settings) to 36 s (10 atoms, 160 k-points, spin-polarised, light settings) on 4 vCPUs (AMD EPYC), summing to 2.6 min.", "r²SCAN single point, 3 runs (10 atoms, spin-polarised, light settings): from 16 s (216 k-points) to 22 s (240 k-points) on 16 vCPUs (AMD EPYC), summing to 56 s.", "r²SCAN relaxation (5 atoms, 480 k-points, 6 steps): 27 s on 4 vCPUs (AMD EPYC).", "r²SCAN single point with band energies (5 atoms, 480 k-points, bands at 331 k-points): 35 s on 4 vCPUs (AMD EPYC).", "Together these used 30 vCPU-minutes."]}}